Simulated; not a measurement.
{"reaction": "SiHMe(OEt)2 + HF → SiHF(OEt)2 + CH4", "what": "Exchange of Me in diethoxy(methyl)silane (DEMS) with HF, in the gas", "ligands": {"Me": "methyl", "OEt": "ethoxo"}, "about": "Each species is calculated as one uncharged molecule in vacuum, in its lowest form found, whatever its form in a real solid, liquid or vapour. Molecules are chosen to fill series, and some have never been made.", "series": ["Exchange of Me in SiHMe(OEt)2 with a co-reactant, in the gas"], "method": {"program": "The DFT code, in Gaussian basis sets, with all electrons and scalar relativity (X2C).", "structures": "Shapes, conformers and spins were searched with the learned potential OrbMol-v2. The lowest few of each spin were then relaxed in PBE0-D3(BJ), which also gave the harmonic vibrations. That used x2c-TZVPPall on C and H, and the energies' basis on other atoms.", "energies": "Single points on those structures, each with a search for lower electronic states, in x2c-TZVPPall (quadruple zeta from K on) with added diffuse functions, and with no counterpoise correction. Open shells are unrestricted, and so is a singlet where that lowers it. Each species has the spin that is lowest in ωB97M-V, which is the main method. ωB97M(2) is a double hybrid.", "CCSD(T)": "On restricted Hartree–Fock orbitals, in x2c-TZVPPall, plus MP2's change on going to x2c-QZVPPall with added diffuse functions. Hf to Hg instead have cc-pwCVTZ-PP and cc-pwCVQZ-PP, with core potentials. The valence is correlated, with any shells just under it, and the rest is frozen. It isn't extrapolated to a complete basis.", "thermal_terms": "An ideal gas at 1 bar, of rigid rotors with PBE0-D3(BJ)'s unscaled harmonic vibrations. The entropy of modes under about 100 cm⁻¹ is damped by Grimme's formula. Only one conformer counts, so entropies and free energies of floppy molecules are rough. All the methods share these terms, and the spin–orbit shift.", "charges_and_bond_orders": "Intrinsic charges and spin populations come from the DFT code's own form of intrinsic atomic orbitals, and bond orders are Wiberg–Mayer indices in similar orbitals.", "spin_orbit_coupling": "Only degenerate radicals' first-order lowering is counted, from their PBE0 orbitals, or for a free atom from the DFT code's built-in PBE atom."}, "check_against_measurements": "On 30 measured exchange enthalpies (nearly all the mean, per ligand, of replacing all of a centre's halides, methyls or hydrides with HF or water), ωB97M-V is off by a mean of 5 kJ/mol (11%), and passes the marks that were set beforehand. Its changes between like molecules are 19% off, and 58 of the 58 clear ones have the right sign. The other methods' mean errors are PBE0-D3(BJ) 15% on 32, r²SCAN-D4 10% on 32, ωB97M(2) 9.7%, CCSD(T) 7.6%. Cases that the two ωB97M functionals were probably fitted to don't count for those.", "check_of_the_search": "Of 139 random reactions that were searched again, with 2.5 times the effort and other random starts, 0 of 263 species and 2 of 32 saddles came out over 4 kJ/mol lower. The largest fall in a barrier was 41 kJ/mol (13%). The reaction enthalpies moved by a mean of 0.1 kJ/mol (0.04%). That leaves out 1 whose repeat hadn't ended.", "products_less_reactants": {"enthalpy_at_298_K_kJ_per_mol": {"ωB97M-V": -152.6, "PBE0-D3(BJ)": -144.1, "r²SCAN-D4": -158.2, "ωB97M(2)": -153.4, "CCSD(T)": -155.2}, "agreement": "The 5 values agree on its sign. They span 14 kJ/mol, or 9% of ωB97M-V's.", "its_parts_kJ_per_mol": {"ωB97M-V electronic energy": -156.0, "spin–orbit shift": 0.0, "PBE0-D3(BJ) zero-point energy": 4.3, "heating to 298 K": -0.9}, "PBE0-D3(BJ)_entropy_at_298_K_J_per_mol_K": 1, "ωB97M-V_Gibbs_energy_at_1_bar_kJ_per_mol": {"298 K": -153, "500 K": -152, "700 K": -149}, "D3(BJ)_dispersion's_part_of_PBE0's_value_kJ_per_mol": 8.2}, "barrier": {"path": "One step, in the reactant's spin, in which one molecule of the co-reactant binds to the centre, and passes a hydrogen to the leaving ligand's donor atom. No other mechanism was searched, and one may be faster. Any complex of the two reactants isn't calculated here. Where a Lewis acid meets a base such as NH3 or H2O, the barrier from their complex can be higher by 100 kJ/mol or more.", "search": "It's the lowest found in 48 tries with the learned potential OrbMol-v2, refined in PBE0-D3(BJ). Only the potential's own saddle, which lies close by, was followed downhill to both sides.", "check_against_measurements": "This kind of step is unchecked, as the check had no such case. A check on 9 measured activation energies (of β-hydride elimination from alkyls of B, Al and Ga, and of the decay of SiH4, Si2H6 and GeH4) missed its marks, as only 5 gave a saddle in PBE0. With ωB97M-V added for such saddles, 9 of the same cases give one, and ωB97M-V is off by a mean of 10 kJ/mol (6.3%), and most on Si2H6, whose saddle lies under its products. Its changes between like molecules are 83% off, and too few are clear for a verdict.", "from_the_separate_reactants_to_the_saddle_without_tunnelling": {"enthalpy_at_298_K_kJ_per_mol": {"ωB97M-V": 125.2, "PBE0-D3(BJ)": 120.9, "r²SCAN-D4": 108.1, "ωB97M(2)": 134.0, "CCSD(T)": 138.7}, "agreement": "The 5 values agree on its sign. They span 31 kJ/mol, or 24% of ωB97M-V's.", "its_parts_kJ_per_mol": {"ωB97M-V electronic energy": 130.6, "spin–orbit shift": 0.0, "PBE0-D3(BJ) zero-point energy": 1.0, "heating to 298 K": -6.4}, "PBE0-D3(BJ)_entropy_at_298_K_J_per_mol_K": -163, "ωB97M-V_Gibbs_energy_at_1_bar_kJ_per_mol": {"298 K": 174, "500 K": 207, "700 K": 240}, "D3(BJ)_dispersion's_part_of_PBE0's_value_kJ_per_mol": -6.5}, "saddle_in_PBE0-D3(BJ)": {"imaginary_wavenumber_cm⁻¹": 883, "breaking": [{"bond": "F–H", "length_Å": 1.216, "order": 0.29}, {"bond": "Si–C", "length_Å": 2.114, "order": 0.42}], "forming": [{"bond": "C–H", "length_Å": 1.308, "order": 0.44}, {"bond": "Si–F", "length_Å": 2.021, "order": 0.24}], "moving_hydrogen's_intrinsic_charge_e": 0.35, "centre's_intrinsic_charge_e": 1.49, "atoms_Å": "Si 0.000 0.000 0.000; H 1.140 0.782 0.486; C -1.603 -0.260 1.354; H -2.473 0.311 1.707; H -2.008 -1.131 0.841; H -1.028 -0.553 2.229; C -2.532 0.524 -2.513; C -1.035 0.713 -2.481; O -0.427 -0.171 -1.558; H -2.976 0.805 -1.557; H -2.976 1.153 -3.288; H -2.786 -0.515 -2.728; H -0.786 1.747 -2.240; H -0.602 0.478 -3.457; C 0.966 -3.311 -1.202; C 0.054 -2.726 -0.149; O 0.570 -1.507 0.339; H 0.587 -4.277 -1.543; H 1.969 -3.455 -0.798; H 1.031 -2.639 -2.059; H -0.038 -3.412 0.699; H -0.949 -2.587 -0.571; F -0.943 1.786 0.072; H -1.377 0.887 0.768"}}, "rates": {"method": "Transition-state theory for this one path, with no tunnelling or recrossing, for a free precursor molecule in 100 Pa of the co-reactant. It's capped where the step or its reverse would outrun the collisions of hard spheres 5 Å across. Where the two bind by over about 90 kJ/mol, most of the precursor can be held as their complex, and reacts more slowly than this. It's the forward rate alone, in the high-pressure limit, so a small molecule at a reactor's pressure can be far slower, and a surface far faster. The rates aren't checked against measurements, and an error of 10 kJ/mol changes one 8-fold at 300 °C. The methods share their entropies, whose error can be tenfold too, and isn't in the spread.", "200 °C": {"log10_of_the_rate_per_s": {"ωB97M-V": -12.4, "PBE0-D3(BJ)": -11.9, "r²SCAN-D4": -10.5, "ωB97M(2)": -13.4, "CCSD(T)": -13.9}, "spread_across_methods_in_powers_of_ten": 3.4, "in_ωB97M-V": {"set_by": "the saddle", "ΔH_kJ_per_mol": 124, "log10_of_the_prefactor_of_exp(−ΔH/RT)_per_s": 1.3}}, "300 °C": {"log10_of_the_rate_per_s": {"ωB97M-V": -9.9, "PBE0-D3(BJ)": -9.5, "r²SCAN-D4": -8.4, "ωB97M(2)": -10.7, "CCSD(T)": -11.1}, "spread_across_methods_in_powers_of_ten": 2.8, "in_ωB97M-V": {"set_by": "the saddle", "ΔH_kJ_per_mol": 124, "log10_of_the_prefactor_of_exp(−ΔH/RT)_per_s": 1.4}}, "400 °C": {"log10_of_the_rate_per_s": {"ωB97M-V": -8.2, "PBE0-D3(BJ)": -7.8, "r²SCAN-D4": -6.8, "ωB97M(2)": -8.8, "CCSD(T)": -9.2}, "spread_across_methods_in_powers_of_ten": 2.4, "in_ωB97M-V": {"set_by": "the saddle", "ΔH_kJ_per_mol": 124, "log10_of_the_prefactor_of_exp(−ΔH/RT)_per_s": 1.5}}}, "species": [{"species": "SiHMe(OEt)2", "name": "diethoxy(methyl)silane (DEMS)", "formula": "C5H14O2Si", "spin": "singlet", "starts_relaxed": {"by the learned potential": 32, "by DFT, until clearly higher": 3}, "in_PBE0-D3(BJ)": {"bonds_to_the_centre": [{"ligand": "H", "count": 1, "distances_Å": {"Si–H": 1.483}, "bond_order": 0.88, "relaxed_force_constant_N_per_m": 283, "ligand's_intrinsic_charge_e": -0.18}, {"ligand": "Me", "count": 1, "distances_Å": {"Si–C": 1.854}, "bond_order": 0.87, "relaxed_force_constant_N_per_m": 303, "ligand's_intrinsic_charge_e": -0.3}, {"ligand": "OEt", "count": 2, "distances_Å": {"Si–O": 1.643}, "bond_order": 0.77, "relaxed_force_constant_N_per_m": 458, "ligand's_intrinsic_charge_e": -0.46}], "angles_degrees": {"C–Si–H": [113], "C–Si–O": [106, 113], "H–Si–O": [103, 110], "O–Si–O": [112]}, "centre's_charge_e": {"intrinsic": 1.4, "Bader": 3.04}, "dipole_moment_D": 1.0, "highest_filled_level_eV": -7.96, "orbital_gap_eV": 7.8, "zero_point_energy_kJ_per_mol": 493.8, "entropy_at_298_K_J_per_mol_K": 449, "strongest_harmonic_infrared_bands_[cm⁻¹,km/mol]": [[887, 146], [898, 170], [1147, 297], [1159, 141], [2222, 143]], "atoms_Å": "Si 0.000 0.000 0.000; H 0.789 1.248 0.144; C -1.074 -0.366 1.466; H -1.750 0.471 1.650; H -1.687 -1.254 1.299; H -0.472 -0.524 2.362; C -1.792 0.534 -3.500; C -0.605 0.524 -2.570; O -1.027 0.142 -1.274; H -2.551 1.233 -3.147; H -1.486 0.833 -4.505; H -2.243 -0.458 -3.557; H -0.143 1.518 -2.530; H 0.157 -0.174 -2.935; C 0.502 -3.017 -1.652; C 0.914 -2.543 -0.276; O 1.145 -1.149 -0.242; H 0.388 -4.103 -1.660; H 1.259 -2.746 -2.390; H -0.448 -2.570 -1.950; H 1.846 -3.027 0.027; H 0.153 -2.823 0.463"}}, {"species": "HF", "name": "hydrogen fluoride", "formula": "HF", "smiles": "F", "spin": "singlet"}, {"species": "SiHF(OEt)2", "name": "diethoxyfluorosilane", "formula": "C4H11FO2Si", "spin": "singlet", "starts_relaxed": {"by the learned potential": 32, "by DFT, until clearly higher": 3}, "in_PBE0-D3(BJ)": {"bonds_to_the_centre": [{"ligand": "H", "count": 1, "distances_Å": {"Si–H": 1.469}, "bond_order": 0.86, "relaxed_force_constant_N_per_m": 302, "ligand's_intrinsic_charge_e": -0.18}, {"ligand": "F", "count": 1, "distances_Å": {"Si–F": 1.598}, "bond_order": 0.64, "relaxed_force_constant_N_per_m": 505, "ligand's_intrinsic_charge_e": -0.57}, {"ligand": "OEt", "count": 1, "distances_Å": {"Si–O": 1.623}, "bond_order": 0.79, "relaxed_force_constant_N_per_m": 499, "ligand's_intrinsic_charge_e": -0.45}, {"ligand": "OEt", "count": 1, "distances_Å": {"Si–O": 1.612}, "bond_order": 0.83, "relaxed_force_constant_N_per_m": 527, "ligand's_intrinsic_charge_e": -0.44}], "angles_degrees": {"F–Si–H": [107], "F–Si–O": [108, 111], "H–Si–O": [108, 114], "O–Si–O": [109]}, "centre's_charge_e": {"intrinsic": 1.64, "Bader": 3.17}, "dipole_moment_D": 1.58, "highest_filled_level_eV": -8.4, "orbital_gap_eV": 8.24, "zero_point_energy_kJ_per_mol": 405.5, "entropy_at_298_K_J_per_mol_K": 437, "strongest_harmonic_infrared_bands_[cm⁻¹,km/mol]": [[867, 166], [903, 178], [1152, 604], [1170, 158], [2298, 102]], "atoms_Å": "Si 0.000 0.000 0.000; H -1.327 -0.609 0.163; F 0.341 0.750 1.370; C 2.782 -2.819 0.026; C 1.654 -2.037 0.649; O 1.180 -1.077 -0.283; H 3.158 -3.564 0.729; H 3.604 -2.155 -0.245; H 2.442 -3.332 -0.874; H 1.995 -1.529 1.557; H 0.837 -2.710 0.932; C 0.580 2.397 -3.082; C 1.029 1.730 -1.808; O -0.071 1.039 -1.230; H 0.222 1.656 -3.797; H -0.228 3.102 -2.883; H 1.411 2.942 -3.535; H 1.841 1.023 -2.006; H 1.399 2.474 -1.095"}}, {"species": "CH4", "name": "methane", "formula": "CH4", "smiles": "C", "spin": "singlet"}], "run_times": ["search over shapes, conformers and spins, with the learned potential OrbMol-v2, 4 runs (2 to 22 atoms): 10 to 78 s each on 4 vCPUs (AMD EPYC).", "PBE0-D3(BJ) relaxations and vibrations, in the DFT code, 2 runs (19 to 22 atoms): 98 to 119 s each on 8 vCPUs (AMD EPYC).", "single points in four functionals, with PBE0's charges and bond orders, in the DFT code, 3 runs (19 to 24 atoms): 61 to 112 s each on 8 vCPUs (AMD EPYC).", "PBE0-D3(BJ) relaxations and vibrations, in the DFT code, 2 runs (2 to 5 atoms): 4 to 7 s each on 4 vCPUs (AMD EPYC).", "single points in four functionals, with PBE0's charges and bond orders, in the DFT code, 2 runs (2 to 5 atoms): 9 to 14 s each on 4 vCPUs (AMD EPYC).", "CCSD(T) in a triple-zeta basis, and MP2 in a quadruple-zeta one, in the DFT code, 2 runs (22 to 24 atoms): 186 to 454 s each on 32 vCPUs (AMD EPYC).", "CCSD(T) in a triple-zeta basis, and MP2 in a quadruple-zeta one, in the DFT code, 2 runs (2 to 5 atoms): 3 to 5 s each on 4 vCPUs (AMD EPYC).", "CCSD(T) in a triple-zeta basis, and MP2 in a quadruple-zeta one, in the DFT code (19 atoms): 293 s on 16 vCPUs (AMD EPYC).", "search for the saddle point, with the learned potential OrbMol-v2 (24 atoms): 833 s on 4 vCPUs (AMD EPYC).", "PBE0-D3(BJ) saddle search and vibrations, in the DFT code (24 atoms): 141 s on 8 vCPUs (AMD EPYC)."]}